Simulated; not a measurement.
{"formula": "Ce2Zn5Pb", "space_group": "Cmcm", "property": "relaxed structure and formation energy", "method": {"name": "r²SCAN", "program": "dft", "known_error": "On alloys and other crystals with few anions or none in our tests, it missed measured formation enthalpies by 0.05 eV per atom and volumes by 1.5% on average."}, "notes": ["A learned potential took the relaxation's first steps, and DFT finished it. No distortion of lower symmetry was looked for, except any that an order of spins or orbitals brings, so the crystal may be unstable against one.", "The values with spin–orbit coupling rest on a further run, with no atom moved and the spins started along c. All the others leave it out.", "The hull is built from a list of measured and predicted phases of these elements, in the same method. Most of those were relaxed by a learned potential and then loosely by DFT, which in a few left the potential's cell as it was.", "Without spin–orbit coupling, which lowers free atoms of Tl, Pb, Bi and Po, the cohesive energy is too high.", "The states at the Fermi level are averaged over about 0.1 eV.", "A label such as Ce1 counts that element's sites, in the structure's order.", "The formation energy is relative to fcc Ce, hcp Zn and fcc Pb.", "Our list of phases has no other structure of this formula, so none was compared.", "r²SCAN leaves the 4f electron of trivalent Ce at the Fermi level, which can make an insulator a metal. A partly filled 4f shell has several states in r²SCAN, and a calculation can end in one that is up to 0.1 eV per atom above the lowest.", "r²SCAN can give a metal moments that are too large, or that the real one lacks, and can choose the wrong order.", "The moment on Ce is the spin alone, without the orbital moment, which opposes the spin and is usually larger."], "caution": "Some of these results are doubtful; see the notes after them.", "values": {"formation_energy_eV_per_atom": -0.425, "energy_above_hull_meV_per_atom": 0, "cohesive_energy_eV_per_atom": 2.69, "band_gap_eV": 0.0, "states_at_fermi_level_per_eV_per_atom": 0.55, "unenhanced_sommerfeld_coefficient_mJ_per_K2_per_mol_of_atoms": 1.29, "density_g_per_cm3": 7.94, "volume_Å3_per_atom": 21.29, "magnetic_order": "ferromagnetic", "kind_of_order_is_decided_in_this_method": false, "net_moment_μB_per_formula_unit": 2.15, "formation_energy_with_spin_orbit_eV_per_atom": -0.43, "band_gap_with_spin_orbit_eV": 0.0, "states_at_fermi_level_with_spin_orbit_per_eV_per_atom": 0.58, "dimensions_of_bonding": 3, "is_polar": false, "nearest_neighbours_Å": {"Zn–Zn": 2.54, "Zn–Pb": 2.72, "Ce–Zn": 3.09}, "neighbours": {"Ce1": "10 Zn (2 at 3.25, 4 at 3.49 and 4 at 3.67 Å) and 4 Pb at 3.33 Å", "Ce2": "13 Zn at 3.09 to 3.29 Å and 2 Pb at 3.37 Å", "Zn1": "6 Zn (2 at 2.54 and 4 at 2.89 Å), 1 Pb at 2.72 Å and 5 Ce (1 at 3.09 and 4 at 3.67 Å)", "Zn2": "6 Zn at 2.54 to 2.89 Å and 4 Ce (2 at 3.15, 1 at 3.25 and 1 at 3.29 Å)", "Zn3": "4 Zn (1 at 2.54, 2 at 2.55 and 1 at 2.71 Å), 1 Pb at 2.77 Å and 5 Ce (2 at 3.21, 1 at 3.26 and 2 at 3.49 Å)", "Pb": "3 Zn (1 at 2.72 and 2 at 2.77 Å) and 6 Ce (4 at 3.33 and 2 at 3.37 Å)"}, "lowest_mixture_of_other_formulas": [{"formula": "CeZn4", "space_group": "Cmcm", "share_of_atoms": 0.625, "formation_energy_eV_per_atom": -0.331, "structure_is_by_analogy": true}, {"formula": "CeZnPb", "space_group": "P6_3/mmc", "share_of_atoms": 0.375, "formation_energy_eV_per_atom": -0.582, "structure_is_by_analogy": true}], "energy_above_that_mixture_meV_per_atom": 0}, "measured": ["Measured at 200 K: a = 4.514 Å, b = 16.751 Å and c = 9.159 Å (Suen and Bobev, Inorganic Chemistry, 2013; COD 4335667). The relaxed volume is 1.6% smaller. In the measured cell, the relaxed fractional coordinates put every atom within 0.05 Å of its measured place.", "Measured: volume 21.64 Å³/atom (200 K, diffraction)."], "structure": {"cell": {"a": 4.502, "b": 16.647, "c": 9.09}, "sites": [["Ce", "4a", 0, 0, 0], ["Ce", "4c", 0, 0.2062, 0.25], ["Zn", "4c", 0, 0.3921, 0.25], ["Zn", "8f", 0, 0.1857, 0.6102], ["Zn", "8f", 0, 0.3397, 0.5129], ["Pb", "4c", 0, 0.5556, 0.25]], "relaxed_in": "r²SCAN", "before_relaxation": {"source": "a measured one from the Crystallography Open Database", "space_group": "Cmcm", "cell": {"a": 4.514, "b": 16.751, "c": 9.159}, "sites": [["Ce", "4a", 0, 0, 0], ["Ce", "4c", 0, 0.2051, 0.25], ["Zn", "4c", 0, 0.3939, 0.25], ["Zn", "8f", 0, 0.1848, 0.609], ["Zn", "8f", 0, 0.3422, 0.5146], ["Pb", "4c", 0, 0.5549, 0.25]]}}, "notes_on_the_results": {"notes": ["The relaxed crystal is itself among the listed phases, and the Materials Project or the COD lists a sample in its space group.", "The magnetic order is undecided, since the lowest states are too close to rank with confidence."]}, "run_times": {"relaxation_and_ground_state": ["r²SCAN single point, 2 runs (16 atoms): 2.4 min (144 k-points, light settings) and 9.5 min (45 k-points, spin-polarised) on 4 vCPUs (AMD EPYC).", "r²SCAN single point, 12 runs (spin-polarised): from 2.5 min (16 atoms, 144 k-points, light settings) to 37 min (16 atoms, 270 k-points) on 16 vCPUs (AMD EPYC), summing to 97 min.", "r²SCAN single point (16 atoms, 270 k-points, spin-polarised): 16 min on 32 vCPUs (AMD EPYC).", "r²SCAN relaxation, with its SCF unconverged, 2 runs (16 atoms, 108 k-points, spin-polarised): 2.4 to 6.7 min each on 16 vCPUs (AMD EPYC).", "r²SCAN relaxation, 2 runs (16 atoms, 108 k-points, spin-polarised): 21 min (7 steps) and 29 min (6 steps) on 16 vCPUs (AMD EPYC).", "r²SCAN relaxation (16 atoms, 270 k-points, spin-polarised, 4 steps): 28 min on 32 vCPUs (AMD EPYC).", "r²SCAN single point with band energies (16 atoms, 270 k-points, bands at 142 k-points, spin-polarised): 11 min on 16 vCPUs (AMD EPYC).", "r²SCAN single point with density of states (16 atoms, 80 k-points, 640-point k-mesh for the density of states, spin-polarised): 6.0 min on 16 vCPUs (AMD EPYC).", "r²SCAN+SOC single point with density of states (16 atoms, 80 k-points, 640-point k-mesh for the density of states): 28 min on 16 vCPUs (AMD EPYC).", "Together these used 78 vCPU-hours."]}}